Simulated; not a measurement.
{"title": "The residual resistivity of W (bcc) with Sn on sites of W, 6.0 for each 100 of all its sites", "composition, at.%": {"W": 94.0, "Sn": 6.0}, "the perfect crystal": "W (bcc), Im-3m (229)", "series": ["The residual resistivity of W (bcc) with Sn on sites of W", "The residual resistivity of W (bcc) with defects, about 6 for each 100 of all the crystal's sites", "The residual resistivity of metals with Sn on sites of the host, about 6 for each 100 of all the crystal's sites"], "method": "The Kubo–Greenwood formula, summed by our own script on the levels and velocities of plane-wave PAW DFT in VASP 6.6.1, in r²SCAN, PBEsol and LDA, all on structures that PBEsol relaxed at 400 eV on 2×2×2 k-points. Each method has one self-consistent run on each cell, on 8 other inequivalent k-points, at 400 eV, with a Gaussian smearing of 0.1 eV and the PBE PAW datasets Sn and W. The runs have no spin, and no moments were tried. A periodic cell conducts perfectly by itself, so each one's conductivity, as a mean over directions, was summed with an added scattering rate η of 0.1 to 0.5 eV (a Lorentzian's half width), and fitted to 1/(ρ + aη) + cη. The result is the cells' mean ρ, and the extrapolation is our own. The atoms are at rest, so it leaves out phonons, as well as grain boundaries, surfaces, spin–orbit coupling and localisation beyond the cell.", "structures found by": "Three supercells of different shapes each had 200 W sites. In each, 12 random W atoms were replaced by Sn. Each cell was shaken and relaxed on the learned potential PET-MAD, and PBEsol then relaxed its atoms and its cell. The disorder is frozen in, and wasn't annealed. We didn't calculate whether the crystal would hold so much, or would hold it in this form, so a real film may instead have other defects, clusters or a second phase.", "our tests": "We compared about 680 of our results with about 3 defects for each 100 sites, in PBEsol, with the dilute limit by another method and program, which they needn't match exactly. In hosts with ample carriers, about 530 defects with no spin gave a median of 0.99 times that limit, with four fifths between 0.78 and 1.22 times, and all between 0.3 and 2.5. Another 70 weak scatterers, whose limit is under 5 µΩ·cm, gave 0.8 to 2.3 times, and 34 that were run with spin 0.2 to 1.9. In semimetals and other hosts with few carriers, 46 gave 0.1 to 3.3 times. That leaves out the cases that we call unresolved and ten whose guests lay in another place, and no larger amount was compared. The functionals share these errors, so their spread is no bound on them.", "lab check": "This method narrowly passed its lab check on crystals. r²SCAN (or PBEsol, for three with moments) was off by a factor of 1.32 on average, where our limit for passing is 1.35, against the measured residual resistivities of 21 crystals with 2 to 26% of vacancies or solutes. It gave 0.6 to 1.3 times the measured value, but 3.5 times for one nitride whose perfect crystal is unstable. It put in the right order all ten pairs that differ only in amount, and whose measured values differ by over 20%. None had interstitials or exchanged atoms, and none was of NiAl, TiN, Ru, Mo, Rh or Ir.", "doubts": ["Spin–orbit coupling, which these values lack, raised the resistivity of a lone defect of their sort by 48% in our other runs."], "results": {"r²SCAN": {"the residual resistivity, in µΩ·cm": 83.3, "the same from each cell alone, µΩ·cm": [84.9, 80.1, 84.8], "the same from η of 0.2 to 0.6 eV, µΩ·cm": 86.7, "the same for the perfect crystal, which should give zero, µΩ·cm": 0.1, "states at the Fermi level, per eV and atom": 0.37, "the perfect crystal's states there": 0.4}, "PBEsol": {"the residual resistivity, in µΩ·cm": 73.0, "the same from each cell alone, µΩ·cm": [74.5, 67.2, 77.2], "the same from η of 0.2 to 0.6 eV, µΩ·cm": 76.3, "the same for the perfect crystal, which should give zero, µΩ·cm": 0.1, "states at the Fermi level, per eV and atom": 0.41, "the perfect crystal's states there": 0.44}, "LDA": {"the residual resistivity, in µΩ·cm": 67.0, "the same from each cell alone, µΩ·cm": [69.7, 62.0, 69.4], "the same from η of 0.2 to 0.6 eV, µΩ·cm": 70.5, "the same for the perfect crystal, which should give zero, µΩ·cm": 0.1, "states at the Fermi level, per eV and atom": 0.43, "the perfect crystal's states there": 0.45}}, "the methods' range, as % of their mean": 22, "the resistivity over the number of defects for each 100 of all the sites, µΩ·cm": {"r²SCAN": 14, "PBEsol": 12, "LDA": 11}, "each element's rough share of the states at the Fermi level within the atoms' spheres, in r²SCAN, %": {"W": 97, "Sn": 3}, "the relaxed cells, in PBEsol": {"density, g/cm³": 18.9, "the perfect crystal's density, g/cm³": 19.7, "swelling over the perfect crystal with as many sites, % by volume (unsure by 0.5 points or more)": 1.5, "the largest principal strain of any cell against the perfect crystal, at equal volumes, % (unsure by up to 2 points)": 0.1, "rms move of the atoms from their sites, Å": 0.05, "shortest and typical distance from an atom of the first element to the nearest of the second, Å": {"Sn–Sn": [2.86, 3.3], "Sn–W": [2.71, 2.76], "W–W": [2.6, 2.68]}}, "the first cell": {"vectors, Å": [[-3.162, -6.323, -12.641], [3.159, -12.633, 6.314], [-14.214, -1.579, 4.735]], "atoms, Å": [["Sn", -4.75, -17.4, -4.75], ["Sn", -7.9, -17.38, 1.57], ["Sn", -1.6, -14.24, -1.61], ["Sn", 0.05, -12.58, 0.05], ["Sn", -9.47, -9.5, -0.01], ["Sn", -9.48, -6.29, -0.01], ["Sn", -9.47, -12.63, 6.31], ["Sn", -1.58, -4.73, -1.61], ["Sn", 0.0, -9.46, 3.17], ["Sn", -4.76, -7.89, 4.74], ["Sn", -1.57, -4.73, 1.59], ["Sn", -11.06, -4.74, 4.74], ["W", -9.48, -18.95, -3.17], ["W", -7.88, -17.39, -4.73], ["W", -6.33, -15.8, -6.32], ["W", -6.37, -19.0, -3.12], ["W", -3.12, -15.77, -6.37], ["W", -1.54, -14.18, -7.85], ["W", -1.59, -17.4, -4.74], ["W", -14.2, -14.21, -4.74], ["W", -12.62, -12.69, -6.29], ["W", -14.2, -17.38, -1.58], ["W", -12.63, -15.78, -3.16], ["W", -11.06, -14.21, -4.73], ["W", -9.52, -12.59, -6.28], ["W", -7.91, -11.06, -7.89], ["W", -6.36, -9.45, -9.45], ["W", -4.74, -7.92, -11.05], ["W", -12.65, -18.95, -0.02], ["W", -11.06, -17.39, -1.58], ["W", -9.48, -15.8, -3.16], ["W", -7.91, -14.21, -4.76], ["W", -6.29, -12.59, -6.27], ["W", -4.73, -11.04, -7.9], ["W", -3.12, -9.45, -9.42], ["W", -7.91, -17.38, -1.57], ["W", -6.36, -15.77, -3.13], ["W", -4.75, -14.23, -4.74], ["W", -3.16, -12.62, -6.32], ["W", -1.57, -11.05, -7.89], ["W", -4.75, -17.39, -1.61], ["W", -3.17, -15.8, -3.18], ["W", -1.58, -14.22, -4.73], ["W", 0.04, -15.84, -3.21], ["W", -15.82, -9.43, -6.28], ["W", -14.21, -7.92, -7.89], ["W", -14.2, -11.06, -4.75], ["W", -12.6, -9.46, -6.28], ["W", -11.05, -7.9, -7.91], ["W", -14.21, -14.21, -1.59], ["W", -12.64, -12.64, -3.17], ["W", -11.05, -11.05, -4.74], ["W", -9.47, -9.48, -6.31], ["W", -7.9, -7.92, -7.89], ["W", -6.28, -6.36, -9.44], ["W", -12.64, -15.8, -0.02], ["W", -11.06, -14.23, -1.59], ["W", -9.48, -12.65, -3.16], ["W", -7.9, -11.05, -4.74], ["W", -6.33, -9.47, -6.32], ["W", -4.74, -7.89, -7.89], ["W", -3.15, -6.32, -9.48], ["W", -11.04, -17.37, 1.57], ["W", -9.51, -15.75, -0.05], ["W", -7.89, -14.22, -1.6], ["W", -6.33, -12.63, -3.16], ["W", -4.74, -11.06, -4.75], ["W", -3.16, -9.48, -6.3], ["W", -1.58, -7.9, -7.89], ["W", -6.3, -15.76, -0.04], ["W", -4.74, -14.22, -1.59], ["W", -3.2, -12.6, -3.2], ["W", -1.59, -11.05, -4.76], ["W", -3.19, -15.84, 0.03], ["W", 0.04, -12.6, -3.21], ["W", 0.03, -15.84, 0.02], ["W", -14.22, -7.9, -4.73], ["W", -12.68, -6.35, -6.36], ["W", -14.23, -11.06, -1.6], ["W", -12.65, -9.48, -3.16], ["W", -11.06, -7.9, -4.76], ["W", -9.44, -6.36, -6.34], ["W", -12.64, -12.64, -0.02], ["W", -11.09, -11.11, -1.63], ["W", -9.48, -9.5, -3.16], ["W", -7.89, -7.9, -4.76], ["W", -6.31, -6.33, -6.31], ["W", -4.74, -4.74, -7.89], ["W", -12.62, -15.83, 3.11], ["W", -11.05, -14.21, 1.55], ["W", -9.49, -12.62, 0.0], ["W", -7.86, -11.1, -1.62], ["W", -6.31, -9.48, -3.18], ["W", -4.75, -7.91, -4.75], ["W", -3.16, -6.33, -6.33], ["W", -9.51, -15.77, 3.17], ["W", -7.9, -14.23, 1.56], ["W", -6.32, -12.64, -0.01], ["W", -4.75, -11.05, -1.59], ["W", -3.16, -9.47, -3.16], ["W", -1.58, -7.91, -4.76], ["W", -6.27, -15.76, 3.17], ["W", -4.75, -14.21, 1.58], ["W", -3.21, -12.6, 0.02], ["W", -1.62, -11.01, -1.63], ["W", 0.0, -9.47, -3.16], ["W", -1.62, -14.25, 1.59], ["W", 1.62, -14.25, 1.61], ["W", -15.8, -6.34, -3.16], ["W", -14.23, -7.9, -1.59], ["W", -12.69, -6.36, -3.14], ["W", -12.63, -9.49, -0.01], ["W", -11.13, -7.91, -1.66], ["W", -9.44, -6.35, -3.11], ["W", -7.9, -4.74, -4.76], ["W", -12.6, -12.6, 3.11], ["W", -11.09, -11.1, 1.59], ["W", -7.82, -7.9, -1.65], ["W", -6.31, -6.32, -3.18], ["W", -4.75, -4.76, -4.75], ["W", -11.09, -14.25, 4.7], ["W", -9.46, -12.64, 3.16], ["W", -7.86, -11.11, 1.6], ["W", -6.32, -9.49, -0.02], ["W", -4.73, -7.91, -1.58], ["W", -3.2, -6.36, -3.21], ["W", -1.57, -4.76, -4.74], ["W", -9.47, -15.77, 6.3], ["W", -7.86, -14.24, 4.69], ["W", -6.31, -12.64, 3.15], ["W", -4.75, -11.06, 1.57], ["W", -3.18, -9.48, -0.02], ["W", -1.58, -7.89, -1.6], ["W", -4.73, -14.2, 4.73], ["W", -3.18, -12.65, 3.16], ["W", -1.66, -11.05, 1.58], ["W", -0.01, -9.5, 0.01], ["W", -1.59, -14.22, 4.73], ["W", -0.01, -12.61, 3.15], ["W", -12.53, -12.6, 6.33], ["W", -14.22, -4.75, -1.59], ["W", -14.2, -7.94, 1.52], ["W", -12.63, -6.31, -0.02], ["W", -11.1, -4.71, -1.63], ["W", -12.64, -9.48, 3.15], ["W", -11.12, -7.91, 1.64], ["W", -7.85, -4.7, -1.62], ["W", -6.31, -3.16, -3.15], ["W", -11.07, -11.0, 4.7], ["W", -9.49, -9.48, 3.13], ["W", -7.82, -7.9, 1.64], ["W", -6.34, -6.31, -0.02], ["W", -4.73, -4.74, -1.59], ["W", -3.2, -3.12, -3.2], ["W", -11.08, -14.24, 7.93], ["W", -7.87, -11.03, 4.7], ["W", -6.34, -9.52, 3.12], ["W", -4.73, -7.9, 1.58], ["W", -3.24, -6.38, -0.02], ["W", -7.86, -14.23, 7.92], ["W", -6.33, -12.65, 6.31], ["W", -4.74, -11.05, 4.73], ["W", -3.13, -9.51, 3.12], ["W", -1.61, -7.85, 1.55], ["W", 0.07, -6.4, -0.02], ["W", -3.2, -12.68, 6.28], ["W", -1.61, -11.09, 4.79], ["W", 0.05, -12.66, 6.27], ["W", 1.62, -11.09, 4.78], ["W", -14.18, -4.72, 1.52], ["W", -12.68, -6.36, 3.12], ["W", -11.08, -4.7, 1.61], ["W", -9.48, -3.17, 0.0], ["W", -12.59, -9.44, 6.28], ["W", -11.03, -7.88, 4.75], ["W", -9.45, -6.33, 3.11], ["W", -7.85, -4.7, 1.6], ["W", -6.33, -3.15, 0.0], ["W", -11.08, -11.01, 7.94], ["W", -9.47, -9.49, 6.3], ["W", -7.88, -7.89, 4.76], ["W", -6.35, -6.28, 3.13], ["W", -4.72, -4.72, 1.58], ["W", -3.23, -3.1, 0.0], ["W", -1.59, -1.6, -1.58], ["W", -9.47, -12.63, 9.48], ["W", -7.86, -11.01, 7.94], ["W", -6.36, -9.51, 6.35], ["W", -3.16, -6.31, 3.16], ["W", 0.08, -3.08, 0.0], ["W", -1.64, -7.86, 4.78], ["W", 0.04, -6.36, 3.2], ["W", -12.67, -3.12, 3.12], ["W", -12.68, -6.34, 6.36], ["W", -9.43, -3.11, 3.13], ["W", -7.9, -1.58, 1.57], ["W", -7.91, -4.73, 4.75], ["W", -6.31, -3.15, 3.16], ["W", -4.75, -1.56, 1.58], ["W", -14.21, -20.51, -1.57]]}, "run_times": ["relaxations with the learned potential PET-MAD, and not DFT, 4 runs (200 atoms): 24 to 26 s each on 4 vCPUs (AMD EPYC).", "PBEsol relaxation, in VASP, 4 runs (200 atoms): 775 to 2,205 s each on 32 vCPUs (AMD EPYC, Intel Xeon).", "r²SCAN single point with optical matrix elements, in VASP, 6 runs (200 atoms): 1,674 to 2,554 s each on 32 vCPUs (AMD EPYC).", "PBEsol single point with optical matrix elements, in VASP, 6 runs (200 atoms): 1,150 to 1,893 s each on 32 vCPUs (AMD EPYC, Intel Xeon).", "LDA single point with optical matrix elements, in VASP, 6 runs (200 atoms): 1,051 to 1,927 s each on 32 vCPUs (AMD EPYC, Intel Xeon)."]}